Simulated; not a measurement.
{"subject": "A step of wet etching: the Ge–O bond of Ge(SiH₃)₃–OH, attacked in water by HF with H₃O⁺, with 3 further water molecules", "context": "The cluster is a free molecule that stands for one site of SiGe, with no lattice to hold it. The etchant is met in acidified HF. Clusters and etchants are crossed systematically, so this needn't be a workable etch, and one step's rate isn't a film's etch rate.", "cluster_smiles": "[SiH3][Ge:1]([SiH3])([SiH3])[OH:2]", "etchant_smiles": "[FH:3].[OH3+]", "numbered_atoms": "1 is the centre, 2 leaves it, and 3 or an atom like it attacks. Protons on N, O, S and halogens are free to move, so the names are of the starting forms.", "total_charge": 1, "method": {"search": "A learned potential (OrbMol-v2), with a correction for the solvent that we fitted to DFT, searched at random for the complexes, intermediates and saddles, with protons passing directly or by way of the other molecules. It kept only paths on which the named etchant breaks the named bond, though a water may bind the centre too, and which leave the cluster's other bonds whole. So an attack by another of the molecules, on another bond or on a capping group may be faster. Most of that search ran on a quicker network that we taught to copy the potential, which then refined the lowest. All structures are closed shells, so no path by way of radicals, or of the solid's own electrons and holes, was searched.", "structures_and_vibrations": "B3LYP-D4 in PySCF, in a C-PCM continuum of water with SMD's radii (but at least 2 Å for metals), then converged the lowest candidates, followed each saddle downhill to both its ends by relaxations in short steps, and gave the vibrations, by differences of its forces. Its basis is def2-SVP on H to F, and def2-TZVP on heavier atoms without the main groups' f functions, with diffuse functions on N, chalcogens and halogens. Every structure, vibration and energy here is from DFT or beyond. ", "energies": "Final energies are single points by PySCF, in the def2-TZVPD basis with density fitting, in SMD's continuum of water at 25 °C, with SMD18's radii for Br and I and at least 2 Å for each metal. Elements past Kr have def2's scalar-relativistic core potentials, and there is no other relativity, no spin–orbit coupling and no counterpoise correction. The second continuum is C-PCM, with 1.2 times the van der Waals radii (1.32 Å for H, and at least 2.4 Å for metals) and no surface tensions. The values in a vacuum are on the same structures. There most ions with two or more negative charges don't bind their last electrons, which only the basis holds in. CCSD(T) is a composite estimate of its basis limit in a vacuum, with ωB97M-V's solvation energy added: Hartree–Fock in quadruple zeta, MP2's correlation extrapolated from triple and quadruple zeta (both by PySCF), and Psi4's DLPNO-CCSD(T) less its local MP2 in triple zeta, with its normal cut-offs, but for a tight one on pairs and looser ones on triples. The bases are jun-cc-pV(n+d)Z for H, B to F and Al to Cl, cc-pwCVnZ for the d block, and aug-cc-pwCVnZ less its highest diffuse shell for the heavier p block, with core potentials from Cu on. The d block's outer cores and the heavier p block's d shells are correlated, and other cores are frozen. On 14 small reactions of ours, the local approximation was 0.014 eV (0.6% of their mean size) from canonical CCSD(T) on average, and at most 0.04 eV (3%), and bound every complex a little too weakly. ωB97M-V was repeated in def2-QZVPPD, as a check of the basis. Psi4 repeated ωB97M-V as a second code, with PCMSolver's IEF-PCM on the same spheres, in the median of five tilings. It began from PySCF's orbitals in a small basis, and took from PySCF SMD's surface tensions and any core potentials' integrals.", "charges_and_bond_orders": "Charges, Wiberg's bond orders (both in intrinsic atomic orbitals) and frontier levels are ωB97M-V's in SMD. Atoms are numbered by their lines in that point's own structure, and angles are in degrees.", "free_energies": "A free energy adds to each method's energy the zero-point and thermal terms of a rigid rotor and harmonic oscillator, with Grimme's free-rotor entropy for soft modes, at 1 mol/L. Each state is the lowest arrangement that was found for it, with no symmetry number or entropy of conformers, so values are for one bond. Changes of conformer and of hydrogen bonds, the moves of protons away from an intermediate's centre or within the reactants' and products' complexes, and a metal's uptake of water are all taken to be fast.", "barriers_and_rates": "The barrier is the largest rise in free energy along the path, from the separate reactants, their complex, or any intermediate that is reached before that rise's top. B3LYP-D4, with estimated thermal terms, judges which minima off the path are so reached. But where such a minimum seemed deep enough to raise the barrier, and its way in lay within about 30 kJ/mol of that top, ωB97M-V at 25 °C settles it for all methods. Every method's barrier is along the path that is lowest by ωB97M-V, which needn't be its own lowest. Rates are Eyring's, with no tunnelling or recrossing. The continuum is that of pure water at 25 °C at every temperature, which is a rough stand-in for a hot or concentrated bath, and its own entropy is counted in the energy. Bringing molecules together costs a gas's entropy here, so a barrier from the separate reactants probably grows too fast with temperature, by roughly 15 kJ/mol in 100 K, and these rates give no reliable activation energy."}, "known_errors": "These calculations missed their check against measurements, in every method. On 31 measured rates of molecules in water, ωB97M-V's barriers are 13 kJ/mol (17%) off on average, which is over a hundredfold in rate. It orders 49 of 53 clearly different pairs of molecules' rates rightly, but its differences are about as far off as the measured ones are large. Against 19 etch rates of Si, Ge and their compounds, each taken as one site's barrier, it's 27 kJ/mol (30%) off, and orders only 16 of 21 clear pairs rightly, so it doesn't predict selectivities. Its 22 activation energies are 30 kJ/mol (51%) too low on average. No molecule tested an oxidation, fluoride's attack on Si, or any bond of Si or Ge but Si–O, and nothing tested HfO₂, ZrO₂, a low-k film or any III–V compound but AlN. In our own tests, three new searches in place of the one, with an earlier and less thorough way of following them up, moved 102 barriers by 4 kJ/mol (6%) on average, 13 of them by over 10, and by at most 26. Converging and vibrating the structures again in a triple-zeta basis on every atom moved 21 smaller cases' barriers by 1.2 kJ/mol (1.4%) on average, and by at most 4. The forces leave out the grid's response. Adding it, on a finer grid, moved 34 structures' free energies by 0.3 kJ/mol on average (0.4% of a typical barrier), and by at most 3.", "separate_reactants": {"about": "The zero of every level is the cluster alone at 1 mol/L, and the etchant together with its waters at 1 mol/L, each in the continuum. That leaves out the coming together of HF and H₃O⁺ from a dilute bath, whose free energy is +21 kJ/mol by ωB97M-V at 1 mol/L, from three waters round each.", "cluster": {"centre": "Ge2", "centre's_charge": 0.33, "centre's_neighbours": [{"atoms": "Ge2–O1", "group": "OH, which leaves", "length_ang": 1.852, "bond_order": 0.73, "charge": -0.89, "hydrogen_bonds_accepted": 0}, {"atoms": "Ge2–Si3", "group": "SiH₃", "length_ang": 2.396, "bond_order": 0.97, "charge": 0.44, "angle_from_the_leaving_atom": 102}, {"atoms": "Ge2–Si4", "group": "SiH₃", "length_ang": 2.404, "bond_order": 0.96, "charge": 0.42, "angle_from_the_leaving_atom": 107}, {"atoms": "Ge2–Si5", "group": "SiH₃", "length_ang": 2.404, "bond_order": 0.96, "charge": 0.42, "angle_from_the_leaving_atom": 107}], "highest_filled_eV": -9.252, "lowest_empty_eV": 0.746}, "etchant_with_its_waters": {"molecules": "HF + H₃O⁺ + 3 H₂O", "highest_filled_eV": -12.274, "imaginary_modes_counted_as_real_per_cm": ["30i"]}}, "mechanism": "associative: the centre takes a new group, and the bond breaks afterwards", "lowest_path_found": [{"point": "the reactants' complex", "molecules": "GeSi₃H₁₁O⁺ + HF + 4 H₂O", "free_energy_at_25_C_kJ_per_mol": {"ωB97M-V": 6.8, "PBE0-D3(BJ)": 5.6, "r²SCAN-D4": 13.0, "LC-ωPBE-D3(BJ)": 7.3, "ωB97M-V in C-PCM": 8.0}, "energy_without_thermal_terms_by_ωB97M-V_kJ_per_mol": -52.6, "centre": "Ge2", "centre's_charge": 0.27, "centre's_neighbours": [{"atoms": "Ge2–O5", "group": "OH₂, which leaves", "length_ang": 1.937, "bond_order": 0.59, "charge": -0.68, "hydrogen_bonds_accepted": 0}, {"atoms": "Ge2–Si1", "group": "SiH₃", "length_ang": 2.402, "bond_order": 0.97, "charge": 0.47, "angle_from_the_leaving_atom": 102}, {"atoms": "Ge2–Si3", "group": "SiH₃", "length_ang": 2.405, "bond_order": 0.97, "charge": 0.45, "angle_from_the_leaving_atom": 104}, {"atoms": "Ge2–Si4", "group": "SiH₃", "length_ang": 2.405, "bond_order": 0.97, "charge": 0.47, "angle_from_the_leaving_atom": 102}], "imaginary_modes_counted_as_real_per_cm": ["45i"]}, {"point": "held point 1", "what": "No lower saddle was found for this part, in which Ge2–F6 forms and H21 moves from F6 to O9. In its place this is the structure relaxed with Ge2–F6 held apart, from which DFT falls to the bonded side when it's let go.", "force_left_on_that_bond_eV_per_ang": 0.11, "free_energy_at_25_C_kJ_per_mol": {"ωB97M-V": 27.6, "PBE0-D3(BJ)": 36.9, "r²SCAN-D4": 39.6, "LC-ωPBE-D3(BJ)": 32.0, "ωB97M-V in C-PCM": 29.7}, "energy_without_thermal_terms_by_ωB97M-V_kJ_per_mol": -37.1, "centre": "Ge2", "centre's_charge": 0.26, "centre's_neighbours": [{"atoms": "Ge2–O5", "group": "OH₂, which leaves", "length_ang": 1.972, "bond_order": 0.55, "charge": -0.67, "hydrogen_bonds_accepted": 0}, {"atoms": "Ge2–Si1", "group": "SiH₃", "length_ang": 2.406, "bond_order": 0.97, "charge": 0.47, "angle_from_the_leaving_atom": 98}, {"atoms": "Ge2–Si3", "group": "SiH₃", "length_ang": 2.407, "bond_order": 0.97, "charge": 0.47, "angle_from_the_leaving_atom": 102}, {"atoms": "Ge2–Si4", "group": "SiH₃", "length_ang": 2.409, "bond_order": 0.96, "charge": 0.47, "angle_from_the_leaving_atom": 102}, {"atoms": "Ge2–F6", "group": "FH", "length_ang": 3.366, "bond_order": 0, "charge": -0.57, "hydrogen_bonds_accepted": 0, "angle_from_the_leaving_atom": 160}]}, {"point": "intermediate 1", "what": "an adduct", "molecules": "GeSi₃H₁₁OF + H₃O⁺ + 3 H₂O", "free_energy_at_25_C_kJ_per_mol": {"ωB97M-V": 6.9, "PBE0-D3(BJ)": 19.0, "r²SCAN-D4": 17.1, "LC-ωPBE-D3(BJ)": 13.2, "ωB97M-V in C-PCM": 5.9}, "energy_without_thermal_terms_by_ωB97M-V_kJ_per_mol": -58.6, "centre": "Ge2", "centre's_charge": 0.32, "centre's_neighbours": [{"atoms": "Ge2–O5", "group": "OH₂, which leaves", "length_ang": 2.481, "bond_order": 0.18, "charge": -0.75, "hydrogen_bonds_accepted": 0}, {"atoms": "Ge2–Si1", "group": "SiH₃", "length_ang": 2.398, "bond_order": 0.97, "charge": 0.47, "angle_from_the_leaving_atom": 83}, {"atoms": "Ge2–Si3", "group": "SiH₃", "length_ang": 2.397, "bond_order": 0.97, "charge": 0.45, "angle_from_the_leaving_atom": 84}, {"atoms": "Ge2–Si4", "group": "SiH₃", "length_ang": 2.4, "bond_order": 0.97, "charge": 0.46, "angle_from_the_leaving_atom": 85}, {"atoms": "Ge2–F6", "group": "F", "length_ang": 1.953, "bond_order": 0.42, "charge": -0.6, "hydrogen_bonds_accepted": 1, "angle_from_the_leaving_atom": 179}]}, {"point": "saddle 1", "what": "Between the two ends of its descents, Ge2–O5 goes from 2.48 to 2.57 Å and H22 moves from O7 to O8.", "unstable_mode_per_cm": "260i", "that_mode_mostly_changes": ["O8–H22", "O7–H22"], "free_energy_at_25_C_kJ_per_mol": {"ωB97M-V": 4.1, "PBE0-D3(BJ)": 15.2, "r²SCAN-D4": 13.0, "LC-ωPBE-D3(BJ)": 9.7, "ωB97M-V in C-PCM": 3.0}, "energy_without_thermal_terms_by_ωB97M-V_kJ_per_mol": -58.4, "note": "By ωB97M-V, with the thermal terms, it lies under a neighbouring minimum, and so is no barrier from that side.", "centre": "Ge2", "centre's_charge": 0.32, "centre's_neighbours": [{"atoms": "Ge2–O5", "group": "OH₂, which leaves", "length_ang": 2.509, "bond_order": 0.17, "charge": -0.75, "hydrogen_bonds_accepted": 0}, {"atoms": "Ge2–Si1", "group": "SiH₃", "length_ang": 2.398, "bond_order": 0.97, "charge": 0.46, "angle_from_the_leaving_atom": 82}, {"atoms": "Ge2–Si3", "group": "SiH₃", "length_ang": 2.397, "bond_order": 0.97, "charge": 0.45, "angle_from_the_leaving_atom": 83}, {"atoms": "Ge2–Si4", "group": "SiH₃", "length_ang": 2.401, "bond_order": 0.97, "charge": 0.46, "angle_from_the_leaving_atom": 85}, {"atoms": "Ge2–F6", "group": "F", "length_ang": 1.94, "bond_order": 0.43, "charge": -0.6, "hydrogen_bonds_accepted": 1, "angle_from_the_leaving_atom": 179}], "other_changing_bonds": [{"atoms": "O7–H22", "length_ang": 1.16, "bond_order": 0.46}, {"atoms": "O8–H22", "length_ang": 1.258, "bond_order": 0.37}]}, {"point": "the products' complex", "molecules": "GeSi₃H₉F + H₃O⁺ + 4 H₂O", "free_energy_at_25_C_kJ_per_mol": {"ωB97M-V": 0.0, "PBE0-D3(BJ)": 4.2, "r²SCAN-D4": 5.7, "LC-ωPBE-D3(BJ)": 7.4, "ωB97M-V in C-PCM": 0.8}, "energy_without_thermal_terms_by_ωB97M-V_kJ_per_mol": -64.6, "centre": "Ge2", "centre's_charge": 0.34, "centre's_neighbours": [{"atoms": "Ge2–O5", "group": "OH₂, which leaves", "length_ang": 4.056, "bond_order": 0, "charge": -0.75, "hydrogen_bonds_accepted": 1}, {"atoms": "Ge2–Si1", "group": "SiH₃", "length_ang": 2.406, "bond_order": 0.97, "charge": 0.45}, {"atoms": "Ge2–Si3", "group": "SiH₃", "length_ang": 2.406, "bond_order": 0.97, "charge": 0.46}, {"atoms": "Ge2–Si4", "group": "SiH₃", "length_ang": 2.404, "bond_order": 0.97, "charge": 0.46}, {"atoms": "Ge2–F6", "group": "F", "length_ang": 1.867, "bond_order": 0.53, "charge": -0.56, "hydrogen_bonds_accepted": 2}], "imaginary_modes_counted_as_real_per_cm": ["19i"]}], "barrier": {"at_25_C_kJ_per_mol": {"ωB97M-V": 27.6, "PBE0-D3(BJ)": 36.9, "r²SCAN-D4": 39.6, "LC-ωPBE-D3(BJ)": 32.0, "ωB97M-V in C-PCM": 29.7}, "range_over_the_methods_kJ_per_mol": 12.0, "that_range_as_percent_of_ωB97M-V's_barrier": 43, "by_ωB97M-V_it_runs": "from the separate reactants to held point 1", "its_parts_by_ωB97M-V_kJ_per_mol": {"energy_in_a_vacuum": -66.8, "the_continuum": 29.8, "zero_point_energy": 12.0, "thermal_enthalpy": 2.6, "minus_T_times_entropy": 50.2}, "the_same_rise_by_the_structures'_B3LYP-D4_kJ_per_mol": 32.4, "the_same_rise_in_repeats_kJ_per_mol": {"ωB97M-V/def2-QZVPPD": 27.7, "ωB97M-V by Psi4": 27.7}}, "rates": [{"celsius": 25, "barrier_by_ωB97M-V_kJ_per_mol": 27.6, "log10_of_the_rate_per_second_with_1_mol_per_L_of_etchant_with_its_parts_together": {"ωB97M-V": 7.9, "PBE0-D3(BJ)": 6.3, "r²SCAN-D4": 5.9, "LC-ωPBE-D3(BJ)": 7.2, "ωB97M-V in C-PCM": 7.6}}, {"celsius": 80, "barrier_by_ωB97M-V_kJ_per_mol": 37.2, "log10_of_the_rate_per_second_with_1_mol_per_L_of_etchant_with_its_parts_together": {"ωB97M-V": 7.4, "PBE0-D3(BJ)": 6.0, "r²SCAN-D4": 5.6, "LC-ωPBE-D3(BJ)": 6.7, "ωB97M-V in C-PCM": 7.1}}], "another_path": {"mechanism": "direct: no adduct of the new group was found to lie on the path", "points": ["the reactants' complex", {"point": "held point 2", "what": "No lower saddle was found for this part, in which Ge2–F6 forms, Ge2–O5 breaks, H21 moves from F6 to O7 and H23 moves from O7 to O8. In its place this is the structure relaxed with Ge2–F6 held apart, from which DFT falls to the bonded side when it's let go.", "force_left_on_that_bond_eV_per_ang": 0.14, "free_energy_at_25_C_kJ_per_mol": {"ωB97M-V": 32.0, "PBE0-D3(BJ)": 41.6, "r²SCAN-D4": 46.5, "LC-ωPBE-D3(BJ)": 36.8, "ωB97M-V in C-PCM": 31.0}, "energy_without_thermal_terms_by_ωB97M-V_kJ_per_mol": -28.8, "centre": "Ge2", "centre's_charge": 0.26, "centre's_neighbours": [{"atoms": "Ge2–O5", "group": "OH₂, which leaves", "length_ang": 1.982, "bond_order": 0.53, "charge": -0.66, "hydrogen_bonds_accepted": 0}, {"atoms": "Ge2–Si1", "group": "SiH₃", "length_ang": 2.409, "bond_order": 0.96, "charge": 0.47, "angle_from_the_leaving_atom": 104}, {"atoms": "Ge2–Si3", "group": "SiH₃", "length_ang": 2.405, "bond_order": 0.97, "charge": 0.48, "angle_from_the_leaving_atom": 100}, {"atoms": "Ge2–Si4", "group": "SiH₃", "length_ang": 2.405, "bond_order": 0.97, "charge": 0.47, "angle_from_the_leaving_atom": 98}, {"atoms": "Ge2–F6", "group": "FH", "length_ang": 3.365, "bond_order": 0, "charge": -0.58, "hydrogen_bonds_accepted": 0, "angle_from_the_leaving_atom": 171}]}, "the products' complex"], "barrier_at_25_C_kJ_per_mol": {"ωB97M-V": 32.0, "PBE0-D3(BJ)": 41.6, "r²SCAN-D4": 46.5, "LC-ωPBE-D3(BJ)": 36.8, "ωB97M-V in C-PCM": 31.0}}, "other_minima": [{"point": "intermediate 2", "what": "an adduct", "molecules": "GeSi₃H₁₃O₂⁺ + HF + 3 H₂O", "free_energy_at_25_C_kJ_per_mol": {"ωB97M-V": 13.6, "PBE0-D3(BJ)": 26.1, "r²SCAN-D4": 28.2, "LC-ωPBE-D3(BJ)": 21.0, "ωB97M-V in C-PCM": 8.9}, "energy_without_thermal_terms_by_ωB97M-V_kJ_per_mol": -55.0, "centre": "Ge2", "centre's_charge": 0.24, "centre's_neighbours": [{"atoms": "Ge2–O5", "group": "OH₂, which leaves", "length_ang": 2.144, "bond_order": 0.37, "charge": -0.7, "hydrogen_bonds_accepted": 0}, {"atoms": "Ge2–Si1", "group": "SiH₃", "length_ang": 2.4, "bond_order": 0.97, "charge": 0.48, "angle_from_the_leaving_atom": 93}, {"atoms": "Ge2–Si3", "group": "SiH₃", "length_ang": 2.398, "bond_order": 0.97, "charge": 0.47, "angle_from_the_leaving_atom": 89}, {"atoms": "Ge2–Si4", "group": "SiH₃", "length_ang": 2.399, "bond_order": 0.97, "charge": 0.47, "angle_from_the_leaving_atom": 97}, {"atoms": "Ge2–O9", "group": "OH₂", "length_ang": 2.332, "bond_order": 0.25, "charge": -0.73, "hydrogen_bonds_accepted": 0, "angle_from_the_leaving_atom": 176}]}], "ways_into_side_wells": [{"from": "the reactants' complex", "to": "intermediate 2", "point": "held point 3", "what": "No lower saddle was found for this part, in which Ge2–O9 forms. In its place this is the structure relaxed with Ge2–O9 held apart, from which DFT falls to the bonded side when it's let go.", "force_left_on_that_bond_eV_per_ang": 0.14, "free_energy_at_25_C_kJ_per_mol": {"ωB97M-V": 26.6, "PBE0-D3(BJ)": 34.5, "r²SCAN-D4": 37.1, "LC-ωPBE-D3(BJ)": 30.3, "ωB97M-V in C-PCM": 27.6}, "energy_without_thermal_terms_by_ωB97M-V_kJ_per_mol": -32.8, "centre": "Ge2", "centre's_charge": 0.26, "centre's_neighbours": [{"atoms": "Ge2–O5", "group": "OH₂, which leaves", "length_ang": 1.97, "bond_order": 0.55, "charge": -0.67, "hydrogen_bonds_accepted": 0}, {"atoms": "Ge2–Si1", "group": "SiH₃", "length_ang": 2.405, "bond_order": 0.97, "charge": 0.47, "angle_from_the_leaving_atom": 100}, {"atoms": "Ge2–Si3", "group": "SiH₃", "length_ang": 2.403, "bond_order": 0.97, "charge": 0.46, "angle_from_the_leaving_atom": 99}, {"atoms": "Ge2–Si4", "group": "SiH₃", "length_ang": 2.408, "bond_order": 0.96, "charge": 0.47, "angle_from_the_leaving_atom": 104}, {"atoms": "Ge2–O9", "group": "OH₂", "length_ang": 3.455, "bond_order": 0, "charge": -0.82, "hydrogen_bonds_accepted": 0, "angle_from_the_leaving_atom": 172}]}], "net_reaction": {"about": "That bond's reaction with the neutral reagent, between separate molecules in the continuum with no explicit water, each at 1 mol/L but for water, which is pure. Against eight measured equilibria, ωB97M-V's net reactions are 28 kJ/mol (109%) too favourable for the four in which HF replaces a borate's OH, and 6 (47%) off on average for the rest. Against the NBS tables (Wagman et al., J. Phys. Chem. Ref. Data 11, Suppl. 2, 1982), ωB97M-V in SMD hydrates a lone HF 14 kJ/mol (43%) too weakly, and a water 4 kJ/mol (16%) too strongly, which by itself makes the side with HF too high.", "smiles": "F + [OH][Ge]([SiH3])([SiH3])[SiH3] >> O + [F][Ge]([SiH3])([SiH3])[SiH3]", "free_energy_at_25_C_kJ_per_mol": {"ωB97M-V": -32.2, "PBE0-D3(BJ)": -28.8, "r²SCAN-D4": -32.1, "LC-ωPBE-D3(BJ)": -30.7, "CCSD(T)": -27.2, "ωB97M-V in C-PCM": -30.9}, "energy_without_thermal_terms_by_ωB97M-V_kJ_per_mol": -39.6}, "other_saddles_or_held_points": {"about": "These are the structures' own B3LYP-D4 energies, with no thermal terms, above the reactants' complex. None is on the paths above.", "list": [{"between": ["the products' complex", "intermediate 2"], "is_a_saddle": true, "energy_kJ_per_mol": 45.6, "changing_bonds_ang": ["Ge–O 2.06", "Ge–F 2.98", "Ge–O 3.41", "F–H 1.09", "O–H 1.26"]}]}, "starts_in_the_search": 10794, "doubts": ["Some of these results are doubtful; see the notes after them."], "series": ["Ge–OH, with H or SiH₃ on the centre, in which what changes is the number of SiH₃ groups on the centre", "Ge(SiH₃)₃–OH with each etchant"], "structures_ang": {"the separate cluster": ["O 1.787 0.954 -0.810", "Ge 0.280 0.121 -0.129", "Si 0.754 -2.191 -0.544", "Si 0.159 0.656 2.212", "Si -1.613 0.937 -1.366", "H 1.730 1.917 -0.717", "H 2.006 -2.586 0.151", "H -0.370 -3.017 -0.034", "H 0.911 -2.425 -2.002", "H 1.381 0.179 2.909", "H 0.044 2.127 2.390", "H -1.032 0.000 2.812", "H -1.741 2.407 -1.185", "H -2.851 0.278 -0.875", "H -1.443 0.642 -2.812"], "the reactants' complex": ["Si -1.538 -2.813 0.756", "Ge -1.460 -0.428 0.479", "Si -1.184 0.410 -1.758", "Si -3.068 0.758 1.817", "O 0.211 0.011 1.354", "F 1.642 3.432 -0.436", "O 2.276 -0.684 -0.026", "O 0.558 2.487 1.855", "O 2.627 1.536 -1.539", "O 1.799 -2.654 -1.782", "H -1.516 -3.127 2.206", "H -2.805 -3.291 0.150", "H -0.381 -3.448 0.082", "H -0.882 1.861 -1.695", "H -0.078 -0.311 -2.433", "H -2.456 0.184 -2.488", "H -3.034 0.243 3.208", "H -2.757 2.209 1.804", "H -4.401 0.515 1.214", "H 0.343 1.014 1.560", "H 0.919 2.901 1.037", "H 2.103 -1.449 -0.644", "H 2.510 0.710 -0.995", "H 3.058 -0.925 0.496", "H -0.286 2.936 2.023", "H 1.040 -0.301 0.845", "H 2.200 1.355 -2.392", "H 2.047 2.619 -0.921", "H 1.135 -2.328 -2.412", "H 1.379 -3.424 -1.366"], "held point 1": ["Si -1.732 0.678 -1.112", "Ge -0.744 -0.965 0.343", "Si -1.626 -3.163 -0.083", "Si 1.562 -0.915 1.039", "O -1.680 -0.446 1.999", "F 1.328 -2.628 -1.725", "O 1.023 2.607 0.958", "O -1.014 1.870 2.656", "O 1.488 -0.544 -2.981", "O 1.629 1.827 -1.702", "H -1.286 0.401 -2.496", "H -3.202 0.491 -1.013", "H -1.374 2.055 -0.706", "H -2.948 -3.278 0.583", "H -1.790 -3.318 -1.548", "H -0.705 -4.199 0.444", "H 1.981 -2.301 1.358", "H 1.637 -0.086 2.268", "H 2.430 -0.343 -0.011", "H -1.584 -1.066 2.744", "H 1.386 -1.761 -2.230", "H 0.880 3.557 0.814", "H -1.405 0.518 2.339", "H 1.862 2.562 1.445", "H -0.669 1.925 3.562", "H -0.260 2.132 2.067", "H 0.716 -0.453 -3.562", "H 1.511 0.293 -2.442", "H 1.404 2.048 -0.771", "H 1.180 2.501 -2.235"], "intermediate 1": ["Si 1.452 0.133 -3.456", "Ge 0.699 0.290 -1.184", "Si -1.399 1.387 -0.812", "Si 1.706 -1.253 0.354", "O -0.724 -1.625 -1.863", "F 1.851 1.776 -0.658", "O 1.657 2.542 1.729", "O -0.359 1.632 2.774", "O -2.166 -2.283 0.366", "O -1.135 -0.896 2.567", "H 0.283 0.091 -4.370", "H 2.296 1.309 -3.787", "H 2.250 -1.107 -3.633", "H -1.156 2.773 -0.338", "H -2.136 1.432 -2.101", "H -2.216 0.658 0.186", "H 1.964 -0.571 1.645", "H 3.006 -1.675 -0.231", "H 0.861 -2.450 0.570", "H -1.343 -1.469 -2.593", "H 1.757 2.243 0.763", "H 0.750 2.100 2.167", "H -1.285 -1.921 -1.103", "H 2.430 2.208 2.219", "H -0.626 0.680 2.614", "H -1.137 2.177 2.578", "H -2.166 -3.236 0.554", "H -3.104 -2.051 0.267", "H -1.474 -1.369 1.773", "H -0.536 -1.521 3.003"], "saddle 1": ["Si 1.452 0.129 -3.466", "Ge 0.713 0.304 -1.191", "Si -1.399 1.379 -0.832", "Si 1.714 -1.252 0.338", "O -0.725 -1.636 -1.874", "F 1.849 1.785 -0.663", "O 1.636 2.520 1.767", "O -0.366 1.632 2.789", "O -2.153 -2.257 0.382", "O -1.107 -0.872 2.570", "H 0.279 0.120 -4.377", "H 2.325 1.283 -3.800", "H 2.216 -1.131 -3.649", "H -1.170 2.773 -0.373", "H -2.137 1.403 -2.120", "H -2.209 0.656 0.176", "H 1.982 -0.577 1.631", "H 3.008 -1.683 -0.253", "H 0.861 -2.444 0.555", "H -1.348 -1.484 -2.601", "H 1.742 2.242 0.804", "H 0.673 2.060 2.223", "H -1.281 -1.919 -1.107", "H 2.408 2.176 2.249", "H -0.621 0.672 2.619", "H -1.136 2.179 2.562", "H -2.161 -3.208 0.579", "H -3.089 -2.016 0.287", "H -1.455 -1.341 1.777", "H -0.500 -1.495 2.997"], "the products' complex": ["Si -1.890 -0.420 1.217", "Ge -1.676 0.067 -1.130", "Si -1.493 2.403 -1.678", "Si -3.031 -1.268 -2.599", "O 2.281 0.763 -0.572", "F 0.029 -0.575 -1.539", "O 2.784 -1.275 0.876", "O 1.324 2.136 1.642", "O 1.004 -2.808 -0.197", "O 1.871 -0.209 3.024", "H -1.578 -1.849 1.458", "H -0.970 0.442 1.994", "H -3.295 -0.134 1.602", "H -0.527 3.051 -0.758", "H -1.035 2.548 -3.081", "H -2.836 3.013 -1.514", "H -4.451 -0.885 -2.401", "H -2.627 -1.015 -4.004", "H -2.841 -2.701 -2.267", "H 2.537 -0.067 3.716", "H 1.918 1.353 0.131", "H 1.666 0.688 2.664", "H 2.114 -1.956 0.513", "H 2.674 -0.452 0.254", "H 1.496 0.413 -1.037", "H 0.380 2.357 1.588", "H 0.592 -2.151 -0.795", "H 1.370 -3.494 -0.777", "H 1.765 2.966 1.882", "H 2.443 -0.939 1.786"], "held point 2": ["Si -0.612 -0.633 1.887", "Ge -1.204 -0.672 -0.448", "Si -3.536 -1.053 -0.897", "Si -0.119 0.810 -2.001", "O -0.439 -2.382 -1.092", "F -2.236 2.130 1.105", "O -0.195 3.460 1.187", "O 2.112 2.315 0.469", "O 2.115 -2.394 -1.048", "O 2.833 -0.312 0.726", "H 0.174 0.573 2.219", "H -1.862 -0.672 2.684", "H 0.186 -1.856 2.157", "H -3.995 -2.240 -0.136", "H -3.731 -1.270 -2.351", "H -4.273 0.155 -0.454", "H 1.341 0.563 -1.989", "H -0.667 0.533 -3.351", "H -0.426 2.201 -1.601", "H 0.588 -2.439 -1.074", "H -1.383 2.663 1.145", "H -0.057 3.806 2.083", "H 0.648 2.978 0.951", "H -0.784 -3.191 -0.672", "H 2.317 1.354 0.577", "H 2.853 2.780 0.886", "H 2.481 -2.232 -1.934", "H 2.502 -3.238 -0.760", "H 2.807 -0.701 1.613", "H 2.564 -1.033 0.119"], "intermediate 2": ["Si 2.017 0.851 2.854", "Ge 0.631 0.490 0.928", "Si -1.519 -0.486 1.351", "Si 1.609 0.791 -1.242", "O -0.252 2.438 1.071", "F -1.536 0.732 -2.544", "O -1.751 -1.648 -2.216", "O -1.905 2.857 -0.886", "O 1.498 -1.675 0.910", "O 0.357 -3.030 -1.140", "H 1.372 0.244 4.045", "H 3.339 0.217 2.628", "H 2.190 2.309 3.072", "H -1.487 -1.941 1.080", "H -2.548 0.166 0.508", "H -1.839 -0.252 2.782", "H 1.239 -0.331 -2.133", "H 3.084 0.792 -1.055", "H 1.188 2.088 -1.821", "H 0.375 3.180 1.099", "H -1.618 -0.270 -2.365", "H -0.907 2.644 0.322", "H -2.533 -1.888 -1.695", "H -0.985 -2.122 -1.802", "H -2.826 2.869 -0.582", "H -1.834 2.068 -1.466", "H 1.126 -2.227 0.172", "H 2.463 -1.759 0.843", "H 0.052 -3.912 -0.870", "H 1.003 -3.196 -1.848"], "held point 3": ["Si 1.963 1.151 2.982", "Ge 0.568 0.851 1.045", "Si -1.304 -0.610 1.415", "Si 1.734 0.816 -1.062", "O -0.391 2.571 1.032", "F -1.391 0.968 -2.535", "O -1.659 -1.415 -2.604", "O -2.265 2.607 -0.614", "O 2.152 -2.185 0.585", "O -0.010 -2.964 -1.084", "H 1.111 1.367 4.177", "H 2.777 -0.077 3.148", "H 2.847 2.324 2.770", "H -0.774 -1.944 1.781", "H -2.150 -0.703 0.204", "H -2.093 -0.052 2.542", "H 1.279 -0.306 -1.909", "H 3.184 0.682 -0.778", "H 1.483 2.114 -1.735", "H 0.164 3.362 0.908", "H -1.501 -0.058 -2.533", "H -1.189 2.624 0.340", "H -2.560 -1.661 -2.339", "H -1.053 -1.940 -2.016", "H -3.082 2.271 -0.211", "H -2.024 1.960 -1.318", "H 1.432 -2.457 -0.023", "H 2.951 -2.190 0.036", "H -0.564 -3.501 -0.493", "H 0.364 -3.604 -1.712"]}, "notes_on_the_results": {"doubts": ["The highest point of the climb is held point 1, and no saddle, so the barrier is only a rough one."]}, "run_times": ["search by a learned potential (OrbMol-v2) plus a model of solvation (30 atoms): 790 s on 32 vCPUs (AMD EPYC).", "convergence of saddles, with the descents to their ends, by B3LYP-D4 in C-PCM water, in PySCF, 8 runs (30 atoms): 280 to 2,281 s each on 16 vCPUs (AMD EPYC, Intel Xeon).", "relaxation of the lowest candidates by B3LYP-D4 in C-PCM water, in PySCF, 6 runs (30 atoms): 369 to 693 s each on 16 vCPUs (AMD EPYC).", "vibrations by B3LYP-D4 in C-PCM water, in PySCF, 10 runs (30 atoms): 569 to 958 s each on 32 vCPUs (AMD EPYC, Intel Xeon).", "def2-TZVPD single points in PySCF, in four functionals in SMD water, and in ωB97M-V also in C-PCM and a vacuum, 20 runs (2 to 30 atoms): 11 to 1,527 s each on 4 vCPUs (AMD EPYC, Intel Xeon).", "search by a learned potential (OrbMol-v2) plus a model of solvation, 5 runs (14 to 30 atoms): 30 to 974 s each on 16 vCPUs (AMD EPYC, Intel Xeon).", "relaxed scan of a bond by B3LYP-D4 in C-PCM water, in PySCF (30 atoms): 1,960 s on 16 vCPUs (Intel Xeon).", "relaxation of the lowest candidates by B3LYP-D4 in C-PCM water, in PySCF, 9 runs (2 to 15 atoms): 12 to 165 s each on 4 vCPUs (AMD EPYC, Intel Xeon).", "vibrations by B3LYP-D4 in C-PCM water, in PySCF, 2 runs (14 to 15 atoms): 138 to 193 s each on 16 vCPUs (AMD EPYC).", "vibrations by B3LYP-D4 in C-PCM water, in PySCF, 3 runs (2 to 15 atoms): 7 to 311 s each on 4 vCPUs (AMD EPYC).", "search by a learned potential (OrbMol-v2) plus a model of solvation, 2 runs (2 to 3 atoms): 10 to 11 s each on 4 vCPUs (AMD EPYC).", "ωB97M-V/def2-QZVPPD single point in SMD water, in PySCF, 8 runs (30 atoms): 293 to 445 s each on 16 vCPUs (AMD EPYC, Intel Xeon).", "ωB97M-V/def2-QZVPPD single point in SMD water, in PySCF, 2 runs (15 atoms): 108 to 168 s each on 4 vCPUs (AMD EPYC)."]}